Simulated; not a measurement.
{"series": "Core levels after a step on bare α-Al₂O₃(0001): HY dissociates at a bond to H", "what_changes": "the molecule HY", "about": "These values are gathered from the members' own records, and the series may have further members that aren't given here. A pair of members is compared in the methods that have both. The methods disagree on it if two put it in opposite orders, each by more than any stated margin, and it's otherwise too close to tell if one is within that margin. Signs are counted likewise. A percentage is null where the mean size is within the margin. Agreement between methods doesn't show that they're right.", "quantities": [{"quantity": "shift from the substrate's own line, of a surface atom that the species has changed, in eV", "methods_and_checks": ["Plane-wave PAW DFT in VASP 6.6.1, as the difference of total energies with and without a core hole, corrected on a surface for the hole's periodic images. Each functional takes the same structure, which r²SCAN+rVV10 in our DFT code relaxed, mostly from a learned potential's proposal. Each element's binding energies are tied to one measured line, so the functionals' agreement on their size shows little, and it's their changes between members that test them. The runs have a frozen core, and on our test molecules r²SCAN's 2p shifts of Al, Si, P and S were on average 6 to 7% larger than all-electron PySCF's, by up to 0.6 eV, and some metals' were off by as large a share or more. A small shift whose initial- and final-state parts nearly cancel can be off by a larger one. A member with unlike atoms of an element gives the sort that its note names. Unless the quantity names an element, that atom can be of another element from one member to the next, as the one that binds comes first. Outside metals each face has its own zero, its vacuum level, so a change of binding energy between faces includes that of their potentials, and spectra wouldn't show it as it stands. Members can differ in their site and coverage, and their own records have the known errors."], "members": [{"member": "H₂", "note": "1s of surface O bonded to H and 3 Al", "r²SCAN": 2.5, "HSE06": 2.51, "PBEsol": 2.37}, {"member": "NH₃", "note": "2p3/2 of surface Al bonded to 3 O, and to N of the species", "r²SCAN": -0.61, "HSE06": -0.56, "PBEsol": -0.48}], "agreement": {"margin": 0.1, "all methods": {"on_each_member's_sign": {"agree": 2, "disagree": 0}, "on_each_pair's_order": {"agree": 1, "disagree": 0}}, "HSE06 against r²SCAN": {"on_each_member's_sign": {"agree": 2, "disagree": 0}, "on_each_pair's_order": {"agree": 1, "disagree": 0}, "mean_difference": 0.03, "mean_absolute_difference_as_percent_of_the_mean_size": 1.9, "mean_absolute_difference_in_changes_between_members_as_percent_of_their_mean_size": 1.3}, "PBEsol against r²SCAN": {"on_each_member's_sign": {"agree": 2, "disagree": 0}, "on_each_pair's_order": {"agree": 1, "disagree": 0}, "mean_difference": 0.0, "mean_absolute_difference_as_percent_of_the_mean_size": 8.4, "mean_absolute_difference_in_changes_between_members_as_percent_of_their_mean_size": 8.4}}}]}